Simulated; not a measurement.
{"formula": "CsLiCN2", "space_group": "P2/c", "property": "point defect", "of": {"defect": "N vacancy"}, "method": {"name": "r²SCAN supercell at one k-point, searched from several starting structures in PBEsol, corrected for its size, and set against HSE06's band edges", "program": "VASP 6.6.1, with our DFT code for the band edges and the permittivity, and pydefect 0.10.1 for the correction", "known_error": "Seven anion vacancies' levels were 0.6 eV from measured ones on average; formation energies were 0.5 eV off for Schottky and Frenkel pairs, nearly all in halides, and a like calculation of neutral oxygen vacancies was 0.8 eV off."}, "notes": ["Charges from +3 to −3 were calculated, in a supercell of 60 atoms whose images lie 10.2 Å apart. There, at one mean-value k-point, away from Γ, VASP relaxed 13 defect structures with PBEsol, and then, with r²SCAN, the best at each charge that the defect held. A relaxation stops, often at its first step in the second functional, once it is predicted to gain under 4 meV more in the first or 8 meV in the second, and that gain is counted. One that runs out of steps may have up to 50 meV left. The size correction (after Kumagai and Oba) uses a static permittivity of 9 to 49 by axis.", "The remaining notes are on the crystal's structure and ground state.", "The gap in r²SCAN is typically 20 to 30% too narrow, by our tests."], "caution": "Some of these results are doubtful; see the notes after them.", "values": {"host_band_gap_eV": 4.01, "stable_charges": [1, 0, -1], "transition_levels": [{"charges": "+1/0", "above_valence_band_eV": 3.21, "below_conduction_band_eV": 0.81}, {"charges": "0/-1", "above_valence_band_eV": 3.77, "below_conduction_band_eV": 0.25}], "formation_energy_with_fermi_level_at_valence_band_top_eV": {"+1": -1.45, "0": 1.76, "-1": 5.53, "-2": 9.98}, "formation_energy_with_fermi_level_in_mid_gap_eV": 0.56, "growth_for_these_energies": {"favours_the_defect": "most", "chemical_potentials_from_elements_at_0_K_eV": {"N": -1.37}, "in_equilibrium_with": ["the phases into which the crystal would decompose, in its place", "elemental Cs", "solid Cs₂CN₂ from the Materials Project", "solid CsC₈ from the Materials Project"]}, "opposite_growth": {"chemical_potentials_from_elements_at_0_K_eV": {"N": -1.03}, "in_equilibrium_with": ["the phases into which the crystal would decompose, in its place", "N₂ gas at 1000 K and 1 bar"], "adds_to_formation_energy_eV": 0.34}, "unpaired_electrons": {"+1": 0, "0": 1, "-1": 0}, "capture_of_a_carrier": {"charge_before": 0, "captures": "hole", "zero_phonon_line_eV": 3.21, "relaxation_energy_eV": 1.06, "mean_phonon_energy_meV": 56, "huang_rhys_factor": null, "classical_barrier_to_nonradiative_capture_eV": 1.08, "emission_peak_if_radiative_eV": 2.14, "emission_width_at_300_K_eV": 0.64}}, "structure": {"cell": {"a": 6.224, "b": 4.709, "c": 5.969, "beta": 112.86}, "sites": [["Cs", "2e", 0, 0.2414, 0.25], ["Li", "2f", 0.5, 0.9938, 0.25], ["C", "2b", 0.5, 0.5, 0], ["N", "4g", 0.377, 0.2849, 0.9515]], "relaxed_in": "r²SCAN", "starting_structure": "a calculated one from the Alexandria database"}, "ground_state": {"method": "r²SCAN", "program": "our DFT code", "energy_above_hull_meV_per_atom": 51, "magnetic_order": "none"}, "notes_on_the_results": {"notes": ["Aligned by the mean electrostatic potential, HSE06's valence-band top lies 0.50 eV below r²SCAN's, and its conduction-band bottom 0.13 eV above r²SCAN's, whose gap is 3.38 eV with the supercell's settings. Unless it is said below, a deep level stays put while those edges move, so its depth changes by that edge's shift.", "At a charge of +1, its nearest C (at first 1.23 Å away) moves about 0.2 Å outwards. At a charge of 0, with one unpaired electron and 64% of the atoms' spin on one N, one C, two Cs and one Li, its nearest C (at first 1.23 Å away) moves about 0.4 Å outwards. At a charge of −1, its nearest C (at first 1.23 Å away) moves about 0.5 Å outwards.", "These energies put the crystal 51 meV per atom above its competing phases of other formulas, so it is taken as level with them, which narrows the chemical potentials' range or fixes them.", "At a charge of 0 the defect can capture a hole from the valence-band top, which frees 3.21 eV. The atoms then move, by 9.7 amu^½ Å in mass-weighted distance, and give 1.06 eV to phonons, so the emission peaks at 2.14 eV. Of that relaxation, 0.46 eV is the correction for the cell's size, mostly for the ions' polarisation beyond it. The motion and its forces are only those within the cell. By the forces that set off that motion, the phonons' mean energy is 56 meV, and so the Huang–Rhys factor is 19. That makes the band 0.57 eV wide at half its height in the cold, and 0.64 eV at 300 K. The two states' parabolas cross 1.1 eV up, which is the classical barrier to capture without light. Any error in HSE06's gap passes into these energies. Stiff modes rule the phonons' mean energy, and far softer ones the atoms' motion, so that Huang–Rhys factor can't be trusted. The hole is taken from its band's edge, though by this method it first traps itself in this crystal, by 0.39 eV, which would lower the zero-phonon line by as much. In our tests in GaN, this method's emission peaks were 0.15 to 0.9 eV too low.", "With the Fermi level at the valence-band top, the formation energy is 14.82 eV at a charge of −3. By these runs that charge is never stable, and in a larger cell the defect may not keep it.", "N₂ is taken as no richer than at 1000 K and 1 bar, and all else is at 0 K. With the Fermi level less than 1.45 eV above the valence-band top its energy is below zero, so it would form until it had pushed the Fermi level back. No growth is in equilibrium with so unstable a crystal. Its own atoms' chemical potentials are on average 0.05 eV higher than those that are used, and one element's may be many times that, which would shift the formation energies, but not the levels.", "At a charge of −2, where it isn't stable, the last carriers may be the band's own, which only so small a cell holds near the defect. HSE06 often makes so wide a gap too narrow, by a few tenths of an eV or, in the widest, by over 2 eV, so levels may lie further from one edge or both than is given, and one just inside the true gap may be missed. The edges' error also passes into the formation energies of charged states, and of those with a shallow or localised carrier."]}, "run_times": {"this_property": ["Our DFT code, r²SCAN single point (10 atoms, 60 k-points): 9 s on 4 vCPUs (Intel Xeon).", "Our DFT code, HSE06 single point with band energies (10 atoms, 36 k-points, bands at 5 k-points): 46 s on 16 vCPUs (Intel Xeon).", "Our DFT code, r²SCAN single point with band energies (10 atoms, 126 k-points, bands at 4 k-points): 10 s on 4 vCPUs (Intel Xeon).", "Our DFT code, r²SCAN DFPT Γ-point phonons, permittivity and Born charges with their ground state (10 atoms, 60 k-points, further k-points of its own for the field's response): 19 s on 16 vCPUs (Intel Xeon).", "pydefect, finite-size charge corrections, 16 runs: 2 to 3 s each on 4 vCPUs, summing to 41 s.", "Its runs, timed or not, include those on the perfect crystal, and any on an element, but not those behind its hull of competing phases."]}}